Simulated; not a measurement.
{"formula": "Cu2Zn3(AsO4)4", "space_group": "P1", "property": "Bader charges", "method": {"name": "r²SCAN, with Bader's analysis of the density", "program": "our DFT code", "known_error": "In our tests on over 100 crystals, our DFT code's and VASP's mean charges of an element differed by 0.01 e in the median, and by about 0.3 e at most, in perchlorates, where our DFT code's match a calculation with all the electrons."}, "notes": ["Sites are numbered by element in the order of the structure's list, and are given only where an element's atoms differ by 0.05 e or more.", "A Bader charge is not an oxidation state: in a salt it's usually smaller, and in an alloy it also counts how the atoms share the space.", "Our own script averages the atoms' charges, and gives any maximum of the density on a bond between two like atoms of a non-metal or metalloid to those atoms.", "The remaining notes are on the crystal's structure and ground state.", "The gap of an oxide of Zn, Cd, In or tetravalent Sn in r²SCAN is often half the real one."], "caution": "The crystal's structure or ground state is in some doubt; see the notes after the results.", "values": {"mean_charges_e": {"Cu": 1.36, "Zn": 1.43, "As": 2.81, "O": -1.14}, "charges_of_unlike_sites_e": {"O1": -1.17, "O2": -1.02, "O3": -1.1, "O4": -1.18, "O5": -1.11, "O6": -1.16, "O7": -1.1, "O8": -1.2, "O9": -1.22, "O10": -1.15, "O11": -1.0, "O12": -1.18, "O13": -1.18, "O14": -1.13, "O15": -1.14, "O16": -1.23}, "mean_basin_volumes_Å3": {"Cu": 10.3, "Zn": 9.7, "As": 7.6, "O": 14.3}}, "structure": {"cell": {"a": 5.305, "b": 6.887, "c": 9.246, "alpha": 81.32, "beta": 79.68, "gamma": 69.6}, "sites": [["Cu", "1a", 0, 0, 0], ["Cu", "1a", 0.5194, -0.0023, 0.5129], ["Zn", "1a", 0.3638, 0.35, 0.8597], ["Zn", "1a", 0.6333, 0.6845, 0.1657], ["Zn", "1a", 0.903, 0.3098, 0.3748], ["As", "1a", 0.076, 0.7764, 0.3211], ["As", "1a", 0.4952, 0.2261, 0.1888], ["As", "1a", 0.5462, 0.783, 0.8317], ["As", "1a", 0.9852, 0.2222, 0.6898], ["O", "1a", 0.1451, 0.3842, 0.7069], ["O", "1a", 0.2003, 0.9958, 0.6166], ["O", "1a", 0.2041, 0.8558, 0.1428], ["O", "1a", 0.2671, 0.3488, 0.0769], ["O", "1a", 0.3784, 0.6871, 0.3775], ["O", "1a", 0.3238, 0.1682, 0.358], ["O", "1a", 0.3104, 0.0201, 0.8887], ["O", "1a", 0.3743, 0.63, 0.8196], ["O", "1a", 0.7015, 0.3597, 0.2039], ["O", "1a", 0.6935, 0.99, 0.1273], ["O", "1a", 0.7052, 0.8612, 0.6652], ["O", "1a", 0.7473, 0.3276, 0.5777], ["O", "1a", 0.7704, 0.6897, 0.9526], ["O", "1a", 0.7965, 0.1612, 0.854], ["O", "1a", 0.8488, -0.0069, 0.3978], ["O", "1a", 0.9184, 0.6073, 0.3087]], "relaxed_in": "r²SCAN", "starting_structure": "a calculated one from the Materials Project"}, "ground_state": {"method": "r²SCAN", "program": "our DFT code", "energy_above_hull_meV_per_atom": 90, "magnetic_order": "none"}, "notes_on_the_results": {"notes": ["The remaining notes are on the crystal's structure and ground state.", "The crystal's relaxation moved far from the starting structure."]}, "run_times": {"this_property": ["Our DFT code, r²SCAN single point with Bader charges (25 atoms, 140 k-points): 26 s on 16 vCPUs (AMD EPYC)."]}}